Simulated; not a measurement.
{"formula": "K2Na2SeS", "space_group": "P4mm", "property": "relaxed structure and formation energy", "method": {"name": "r²SCAN+rVV10", "program": "dft"}, "notes": ["A learned potential took the relaxation's first steps, and DFT finished it. No distortion of lower symmetry was looked for, except any that an order of spins or orbitals brings, so the crystal may be unstable against one.", "The hull is built from a list of measured and predicted phases of these elements, in the same method. Most of those were relaxed by a learned potential and then loosely by DFT, which in a few left the potential's cell as it was.", "A label such as K1 counts that element's sites, in the structure's order.", "The formation energy is relative to bcc K, bcc Na, trigonal Se and orthorhombic S₈.", "Our list of phases has no other structure of this formula, so none was compared.", "The gap in r²SCAN+rVV10 is typically 20 to 30% too narrow, by our tests."], "structure": {"cell": {"a": 4.621, "c": 7.523}, "sites": [["K", "1a", 0, 0, 0], ["K", "1b", 0.5, 0.5, 0.2927], ["Na", "2c", 0.5, 0, 0.6589], ["Se", "1a", 0, 0, 0.4309], ["S", "1b", 0.5, 0.5, 0.8694]], "relaxed_in": "r²SCAN+rVV10", "before_relaxation": {"source": "a calculated one from the Open Quantum Materials Database", "space_group": "P4mm", "cell": {"a": 4.663, "c": 7.642}, "sites": [["K", "1a", 0, 0, 0], ["K", "1b", 0.5, 0.5, 0.2906], ["Na", "2c", 0.5, 0, 0.6575], ["Se", "1a", 0, 0, 0.4272], ["S", "1b", 0.5, 0.5, 0.8673]]}}, "values": {"formation_energy_eV_per_atom": -1.299, "energy_above_hull_meV_per_atom": 14, "cohesive_energy_eV_per_atom": 2.95, "band_gap_eV": 2.84, "gap_is_direct": false, "least_direct_gap_eV": 2.85, "density_g_per_cm3": 2.43, "volume_Å3_per_atom": 26.78, "magnetic_order": "none", "dimensions_of_bonding": 3, "is_polar": true, "nearest_neighbours_Å": {"Na–S": 2.8, "Na–Se": 2.88, "K–S": 3.19, "K–Se": 3.24}, "neighbours": {"K1": "1 Se at 3.24 Å and 4 S at 3.41 Å [KSeS₄ square pyramid]", "K2": "1 S at 3.19 Å and 4 Se at 3.43 Å [KSSe₄ square pyramid]", "Na": "2 S at 2.80 Å and 2 Se at 2.88 Å [NaS₂Se₂ tetrahedron]", "Se": "4 Na at 2.88 Å and 5 K (1 at 3.24 and 4 at 3.43 Å)", "S": "4 Na at 2.80 Å and 5 K (1 at 3.19 and 4 at 3.41 Å)"}, "shortest_distances_of_other_pairs_Å": {"Na–Na": 3.27, "K–Na": 3.45, "K–K": 3.94}, "lowest_mixture_of_other_formulas": [{"formula": "KNaS", "space_group": "Pnma", "share_of_atoms": 0.5, "formation_energy_eV_per_atom": -1.309, "structure_is_from": "the Materials Project"}, {"formula": "KNaSe", "space_group": "Pnma", "share_of_atoms": 0.5, "formation_energy_eV_per_atom": -1.317, "structure_is_from": "the Materials Project"}], "energy_above_that_mixture_meV_per_atom": 14}, "notes_on_the_results": {"notes": ["Through its 2 Se and 2 S, Na shares edges with 4 Na, and corners with 4 Na (Na–Se/S–Na 107 to 111°). That count leaves out K.", "No moments survive from a start with parallel spins.", "The band gap is indirect, from Z to Γ. The least direct gap lies at Γ."], "on_the_method": {"known_error": "On compounds with a large volume per atom in our tests, it missed measured formation enthalpies by 0.06 eV per atom and volumes by 1.7% on average. Its competing phases and elements may have used any of our builds. Put on one zero, their energies agreed within 0.13 meV per atom in nine of ten, but about one magnetic run in fifty ended in another state."}}, "run_times": {"relaxation_and_ground_state": ["The learned potential PET-MAD, first guess at the structure, which DFT may not use (6 atoms): 15 s on 4 vCPUs (AMD EPYC).", "r²SCAN+rVV10 single point, 2 runs (6 atoms): 12 s (75 k-points, spin-polarised) and 14 s (256 k-points) on 4 vCPUs (Intel Xeon).", "r²SCAN+rVV10 relaxation (6 atoms, 75 k-points, 5 steps): 13 s on 4 vCPUs (Intel Xeon).", "r²SCAN+rVV10 single point with band energies, 2 runs (6 atoms, 75 k-points): 8 s (bands at 11 k-points) and 14 s (bands at 63 k-points) on 4 vCPUs (Intel Xeon).", "Together these used 5.1 vCPU-minutes."]}}